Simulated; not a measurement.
{"formula": "Ni5Cu5Zn2", "space_group": "C2/m", "property": "relaxed structure and formation energy", "method": {"name": "r²SCAN", "program": "dft", "known_error": "On alloys and other crystals with few anions or none in our tests, it missed measured formation enthalpies by 0.05 eV per atom and volumes by 1.5% on average. Its competing phases and elements may have used any of our builds. Put on one zero, their energies agreed within 0.13 meV per atom in nine of ten, but about one magnetic run in fifty ended in another state."}, "notes": ["A learned potential took the relaxation's first steps, and DFT finished it. No distortion of lower symmetry was looked for, except any that an order of spins or orbitals brings, so the crystal may be unstable against one.", "The hull is built from a list of measured and predicted phases of these elements, in the same method. Most of those were relaxed by a learned potential and then loosely by DFT, which in a few left the potential's cell as it was.", "In our tests the cohesive energies of 22 transition metals missed by 0.4 eV per atom on average, and a compound carries its elements' errors in proportion.", "The states at the Fermi level are averaged over about 0.1 eV.", "A label such as Ni1 counts that element's sites, in the structure's order.", "The formation energy is relative to ferromagnetic fcc Ni, fcc Cu and hcp Zn.", "Our list of phases has no other structure of this formula, so none was compared."], "values": {"formation_energy_eV_per_atom": -0.029, "energy_above_hull_meV_per_atom": 55, "cohesive_energy_eV_per_atom": 3.84, "band_gap_eV": 0.0, "states_at_fermi_level_per_eV_per_atom": 0.52, "unenhanced_sommerfeld_coefficient_mJ_per_K2_per_mol_of_atoms": 1.23, "density_g_per_cm3": 9.16, "volume_Å3_per_atom": 11.2, "magnetic_order": "none", "dimensions_of_bonding": 3, "is_polar": false, "nearest_neighbours_Å": {"Ni–Cu": 2.47, "Cu–Cu": 2.48, "Ni–Zn": 2.48}, "neighbours": {"Ni1": "4 Zn at 2.48 Å, 6 Cu (2 at 2.53 and 4 at 2.55 Å) and 2 Ni at 2.54 Å [cuboctahedron]", "Ni2": "6 Cu (2 at 2.50, 2 at 2.51 and 2 at 2.52 Å), 3 Ni (2 at 2.50 and 1 at 2.54 Å) and 3 Zn (2 at 2.51 and 1 at 2.56 Å) [cuboctahedron]", "Ni3": "8 Cu (1 at 2.47, 5 at 2.48 and 2 at 2.51 Å) and 4 Ni (2 at 2.50 and 2 at 2.51 Å) [cuboctahedron]", "Cu1": "4 Cu at 2.48 Å and 8 Ni (4 at 2.50 and 4 at 2.51 Å) [cuboctahedron]", "Cu2": "3 Cu (1 at 2.48 and 2 at 2.51 Å), 6 Ni (3 at 2.48, 2 at 2.51 and 1 at 2.53 Å) and 3 Zn (2 at 2.55 and 1 at 2.57 Å) [cuboctahedron]", "Cu3": "7 Ni at 2.47 to 2.55 Å, 3 Cu (1 at 2.48 and 2 at 2.51 Å) and 2 Zn at 2.49 and 2.53 Å [cuboctahedron]", "Zn": "5 Ni (2 at 2.48, 2 at 2.51 and 1 at 2.56 Å), 5 Cu at 2.49 to 2.57 Å and 2 Zn at 2.59 Å [cuboctahedron]"}, "lowest_mixture_of_other_formulas": [{"formula": "Cu", "share_of_atoms": 0.417}, {"formula": "NiZn", "space_group": "P4/mmm", "share_of_atoms": 0.333, "formation_energy_eV_per_atom": -0.254, "structure_is_from": "the Materials Project"}, {"formula": "Ni", "share_of_atoms": 0.25}], "energy_above_that_mixture_meV_per_atom": 55}, "structure": {"cell": {"a": 10.663, "b": 3.551, "c": 7.958, "beta": 116.86}, "sites": [["Ni", "2a", 0, 0, 0], ["Ni", "4i", 0.0834, 0, 0.7472], ["Ni", "4i", 0.1669, 0, 0.4998], ["Cu", "2d", 0, 0.5, 0.5], ["Cu", "4i", 0.2514, 0, 0.2555], ["Cu", "4i", 0.4148, 0, 0.7432], ["Zn", "4i", 0.3391, 0, 0.0027]], "relaxed_in": "r²SCAN", "before_relaxation": {"source": "a calculated one from the Alexandria database", "space_group": "C2/m", "cell": {"a": 10.797, "b": 3.607, "c": 8.07, "beta": 116.85}, "sites": [["Ni", "2a", 0, 0, 0], ["Ni", "4i", 0.0834, 0, 0.7472], ["Ni", "4i", 0.1668, 0, 0.4998], ["Cu", "2d", 0, 0.5, 0.5], ["Cu", "4i", 0.2514, 0, 0.2558], ["Cu", "4i", 0.4148, 0, 0.743], ["Zn", "4i", 0.3394, 0, 0.0028]]}}, "notes_on_the_results": {"notes": ["No lower state came from starting with parallel or opposed spins. The first, coarse run had moments, which died in the relaxation."]}, "run_times": {"relaxation_and_ground_state": ["The learned potential PET-OMat, first guess at the structure, which DFT may not use (12 atoms): 9 s on 4 vCPUs (AMD EPYC).", "r²SCAN single point, 4 runs (12 atoms): from 12 s (240 k-points, light settings) to 26 s (81 k-points, spin-polarised) on 4 vCPUs (AMD EPYC), summing to 70 s.", "r²SCAN single point, 9 runs: from 10 s (12 atoms, 240 k-points, spin-polarised, light settings) to 52 s (24 atoms, 120 k-points, spin-polarised, light settings) on 16 vCPUs, summing to 3.8 min.", "r²SCAN relaxation, 2 runs (12 atoms, 288 k-points, spin-polarised): 26 s (5 steps) and 34 s (4 steps) on 16 vCPUs (AMD EPYC).", "r²SCAN single point with band energies (12 atoms, 400 k-points, bands at 482 k-points): 22 s on 16 vCPUs (AMD EPYC).", "Together these used 87 vCPU-minutes."]}}